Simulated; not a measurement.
{"formula": "TiO2", "space_group": "P4_2/mnm", "property": "the gap and the moments in a hybrid functional", "method": {"name": "a hybrid functional, starting from the crystal as relaxed in r²SCAN", "program": "dft", "settings": {"hybrid": "PBE0"}, "run_in": "PBE0", "as_run": ["The DFT code calculated the crystal as relaxed in r²SCAN, with no atom moved, in PBE0, which has 25% exact exchange at every range, with the rest of exchange and correlation from PBE."], "in_general": "Bands and any moments are made self-consistent in the hybrid from the ground state's magnetic order, with atoms held and without spin–orbit coupling. The less a crystal screens, the more exact exchange it needs. In our tests against 125 nonmagnetic solids' measured gaps, HSE06 was mostly nearer where PBE0 gave under 5 eV, which averaged 0.5 too wide. PBE0 was nearer above. Beyond 6.5 eV both fell short. The DFT code gives the levels and the moments, and our own scripts find the band edges among them."}, "notes": ["The DFT code calculated the crystal as relaxed in r²SCAN, with no atom moved, in PBE0, which has 25% exact exchange at every range, with the rest of exchange and correlation from PBE."], "values": {"band_gap_by_PBE0_in_eV": 4.14}, "structure": {"cell": {"a": 4.597, "c": 2.953}, "sites": [["Ti", "2a", 0, 0, 0], ["O", "4f", 0.3046, 0.3046, 0]], "relaxed_in": "r²SCAN", "starting_structure": "a measured one from the Crystallography Open Database"}, "notes_on_the_results": {"notes": ["Band gap (PBE0): 4.14 eV, direct, at Γ. r²SCAN's own gap is 2.22 eV, and direct."]}, "run_times": {"this_calculation": ["PBE0 single point with band energies (6 atoms, 200 k-points, bands at 3 k-points): 12 s on 16 vCPUs (Intel Xeon)."]}}